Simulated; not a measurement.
{"formula": "Ti4NiN2", "space_group": "Cmcm", "property": "plasma frequency and Fermi velocity", "method": {"name": "r²SCAN", "program": "The DFT code and BoltzTraP2 26.3.1", "known_error": "In our tests on 28 metals, its plasma frequencies missed the measured ones by 13% in the median and were mostly too high, most of all in the magnets Fe and FeSn, at 1.7 and 2.6 times the measured."}, "notes": ["BoltzTraP2 interpolated the bands from 564 irreducible k-points. The sums over the Fermi surface are at 300 K, without spin–orbit coupling. The plasma frequency is Drude's, unscreened. All electrons are taken to have one mean free path λ, which isn't calculated. Correlations that make electrons heavier are left out."], "values": {"plasma_frequency_eV": 3.18, "rms_fermi_velocity_1e5_m_per_s": 2.78, "resistivity_times_mean_free_path_1e-16_ohm_m2": 14.2, "lowest_plasma_frequency_eV": 2.15, "highest_plasma_frequency_eV": 4.12, "resistivity_times_mean_free_path_along_best_axis_1e-16_ohm_m2": 8.83, "resistivity_times_mean_free_path_along_worst_axis_1e-16_ohm_m2": 28.6}, "structure": {"cell": {"a": 3.026, "b": 10.145, "c": 10.732}, "sites": [["Ti", "4a", 0, 0, 0], ["Ti", "4c", 0, 0.4263, 0.25], ["Ti", "8f", 0, 0.2644, 0.6092], ["Ni", "4c", 0, 0.1111, 0.25], ["N", "8f", 0, 0.3656, 0.0601]], "relaxed_in": "r²SCAN", "starting_structure": "a calculated one from the Alexandria database"}, "ground_state": {"method": "r²SCAN", "program": "dft", "energy_above_hull_meV_per_atom": 0, "magnetic_order": "none"}, "notes_on_the_results": {"notes": ["The plasma frequency is 4.12 eV along a, 2.97 along b and 2.15 along c, with a root mean square of 3.18. On their own k-mesh, these sums have 0.59 states per eV and atom at the Fermi level.", "The resistivity times λ is 8.83 × 10⁻¹⁶ Ω m² along a, 15.8 along b and 28.6 along c, with a harmonic mean of 14.2."]}, "run_times": {"this_property": ["r²SCAN single point with band energies, 5 runs (14 atoms, 324 k-points): from 12 s (bands at 96 k-points) to 27 s (bands at 564 k-points) on 16 vCPUs (AMD EPYC), summing to 1.7 min.", "BoltzTraP2, band interpolation and Boltzmann transport, 3 runs (14 atoms, 8 bands): from 4 s (96 irreducible k-points) to 5 s (564 irreducible k-points) on 4 vCPUs (AMD EPYC), summing to 14 s.", "Together these used 28 vCPU-minutes."]}}